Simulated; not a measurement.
{"formula": "MgCoMn3O8", "space_group": "R-3m", "property": "band gap", "method": {"name": "HSE06, without phonons or spin–orbit coupling", "program": "dft", "known_error": "In our tests on 44 magnetic insulators of 3d metals, HSE06 missed the measured gap, mostly an edge of absorption, by 0.7 eV on average, and was usually too wide."}, "notes": ["Excitations within a partly filled d shell can absorb light far below this gap.", "Coordinates of k are in the reciprocal axes of the conventional cell.", "The remaining notes are on the crystal's structure and ground state.", "r²SCAN+U can choose the wrong magnetic order, or give one to a crystal that really has none."], "structure": {"cell": {"a": 5.789, "c": 14.727}, "sites": [["Mg", "3a", 0, 0, 0], ["Co", "3b", 0, 0, 0.5], ["Mn", "9e", 0.5, 0, 0], ["O", "6c", 0, 0, 0.2674], ["O", "18h", 0.1544, 0.8456, 0.5982]], "relaxed_in": "r²SCAN+U (U = 2.3 eV on Co and 1.7 eV on Mn)", "starting_structure": "a calculated one from the Materials Project"}, "values": {"band_gap_eV": 2.6, "gap_type": "direct", "valence_top_at": "zone-boundary point k = (0, 0.5, 1)", "conduction_bottom_at": "zone-boundary point k = (0, 0.5, 1)", "least_direct_gap_eV": 2.6, "sizes_of_the_largest_moments_within_atomic_spheres_μB": {"Mn": 2.7, "Co": 2.64}}, "ground_state": {"method": "r²SCAN+U", "program": "dft", "energy_above_hull_meV_per_atom": 51, "band_gap_eV": 1.74, "magnetic_order": "ferrimagnetic"}, "notes_on_the_results": {"notes": ["Both edges belong to the majority spin.", "The remaining notes are on the crystal's structure and ground state.", "The crystal's relaxation began in space group C2/m with 13 atoms in the primitive cell, and ended within 0.03 Å of the higher symmetry of space group R-3m."]}, "run_times": {"this_property": ["HSE06 single point with band energies (13 atoms, 48 k-points, bands at 7 k-points, spin-polarised): 43 s on 16 vCPUs (Intel Xeon)."]}}